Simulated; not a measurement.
{"formula": "CdTeAt", "space_group": "C2/m", "property": "one free layer's structure and bands, and the energy to peel it off the crystal", "method": {"name": "r²SCAN+rVV10, with HSE06 for the gap that is marked so", "program": "dft", "known_error": "In our tests its exfoliation energies lay within the wide scatter of measurements for three crystals and 35% under the one measurement for a fourth, the gaps of 11 monolayers were on average a fifth narrower than tunnelling spectra give on a substrate (which itself narrows them), and the ionisation energies of three dichalcogenides were within 0.15 eV of the usual values on a substrate, so that with the narrow gaps their affinities came out 0.4 to 0.6 eV too large, while wide-gap BN's ionisation energy was 1.5 eV too small. Those tests were all without HSE06."}, "notes": ["X lies along the layer's a, and Y along its b.", "The layer's other figures leave out spin–orbit coupling.", "The layer was relaxed with about 14 Å of vacuum between its images, keeping its symmetry, and wasn't tested for distortions or unstable vibrations. Its cell is converged to about 0.3% by its stress, with any steps made between relaxations in fixed cells.", "The space group and the ground state are the bulk crystal's, as are the sizes of the errors in the later notes, though their warnings about the method hold for the layer too.", "The remaining notes are on the crystal's structure and ground state.", "Nearly all the compounds of At from which the hull is built are copies of like elements' compounds, so a missing competing phase is likelier than usual.", "Spin–orbit coupling, left out unless a result names it, is strong in At. In our r²SCAN tests it raised four astatides' formation energies by 0.2 eV per At atom, lowered KAtF₄'s by as much, and narrowed the astatides' gaps by up to 0.9 eV.", "Without spin–orbit coupling, a narrow gap in r²SCAN+rVV10 of a compound of Sb, Te, Hg or Tl can be too wide as well as too narrow.", "With spin–orbit coupling a gap in r²SCAN+rVV10 is usually too narrow, so it needn't be nearer the real one than the gap without."], "caution": "Some of these results are doubtful; see the notes after them.", "structure": {"free_layer": {"layer_group_in_its_standard_setting": "p2/m11", "cell": {"a": 4.504, "b": 7.824, "gamma": 90.0}, "columns": ["element", "x", "y", "height_Å"], "atoms": [["Cd", 0.0, 0.2842, -0.642], ["Cd", 0.0, 0.7158, 0.642], ["Te", 0.5, 0.0776, -1.238], ["Te", 0.5, 0.9224, 1.238], ["At", 0.0, 0.6034, -2.142], ["At", 0.0, 0.3966, 2.142]], "relaxed_in": "r²SCAN+rVV10"}, "bulk_crystal": {"cell": {"a": 13.095, "b": 4.491, "c": 7.891, "beta": 97.1}, "sites": [["Cd", "4i", 0.0644, 0, 0.2861], ["Te", "4i", 0.3993, 0, 0.9153], ["At", "4i", 0.1524, 0, 0.6442]], "relaxed_in": "r²SCAN+rVV10", "starting_structure": "a guess, made by putting other elements into another crystal's structure, with its cell estimated from like compounds, by learned potentials and a fit to DFT's volumes"}}, "values": {"exfoliation_energy_meV_per_Å2": 18.2, "exfoliation_energy_meV_per_atom": 108, "layer_band_gap_eV": 1.69, "layer_gap_is_direct": null, "layer_least_direct_gap_eV": 1.73, "layer_least_direct_gap_at": "a point 0.5 of the way from Γ to Y", "layer_band_gap_hse06_eV": 2.21, "layer_band_gap_with_spin_orbit_eV": 1.48, "layer_ionisation_energy_eV": 5.29, "layer_electron_affinity_eV": 3.6, "layer_magnetic_order": "none", "layer_thickness_between_outermost_nuclei_Å": 4.28, "layer_strain_when_freed_percent": {"least": -0.8, "greatest": 0.3}, "layer_spacing_in_the_crystal_Å": 6.5, "shortest_contact_between_layers_Å": 3.65}, "ground_state": {"method": "r²SCAN+rVV10", "program": "dft", "energy_above_hull_meV_per_atom": 30, "magnetic_order": "none"}, "notes_on_the_results": {"notes": ["The layer's gap comes out indirect, with its valence top at Y and its conduction bottom at a point 0.4 of the way from Γ to Y, but by under 0.1 eV, too little for the method to settle.", "In HSE06, by the DFT code, at the same positions and without spin–orbit coupling, the layer's gap is 2.21 eV, direct or nearly so. The crystal's gap in HSE06 is 1.53 eV.", "In the DFT code's r²SCAN+rVV10, the layer's gap is 1.48 eV with spin–orbit coupling and 1.69 eV without.", "The shortest contact between the crystal's layers is Te–At, which may be partly a chemical bond, unlike those in the van der Waals crystals of our tests."]}, "run_times": {"this_property": ["r²SCAN+rVV10 single point, 16 runs (6 atoms): from 22 s (75 k-points) to 45 s (15 k-points, cell with vacuum) on 4 vCPUs (Intel Xeon), summing to 7.8 min.", "r²SCAN+rVV10 relaxation in a fixed cell, 4 runs (6 atoms, 15 k-points, cell with vacuum): from 1.7 min (4 steps) to 4.0 min (6 steps) on 4 vCPUs (Intel Xeon), summing to 9.4 min.", "r²SCAN+rVV10 single point with band energies, 6 runs (6 atoms, 15 k-points, cell with vacuum): from 18 s (bands at 37 k-points) to 26 s (bands at 55 k-points) on 16 vCPUs (Intel Xeon), summing to 2.3 min.", "HSE06 single point with band energies (6 atoms, 18 k-points, bands at 4 k-points): 45 s on 32 vCPUs (Intel Xeon).", "HSE06 single point with band energies (6 atoms, 72 k-points, bands at 3 k-points): 28 s on 16 vCPUs (Intel Xeon).", "r²SCAN+rVV10+SOC single point with band energies, 2 runs (6 atoms, 15 k-points, cell with vacuum): 2.0 min (bands at 15 k-points) and 28 min (with a search for the band edges over many further k-points) on 16 vCPUs (Intel Xeon).", "Together these used 10 vCPU-hours."]}}